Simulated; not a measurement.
{"formula": "SrMo2O2(P2O7)2", "space_group": "P2_1/c", "property": "surface energy and band edges", "of": {"face": "(0 0 1)", "termination": "O, with O at 0.38 Å, P at 0.93 Å and O at 1.31 Å beneath it as cut"}, "method": {"name": "r²SCAN+U (U = 2.7 eV on Mo) on a slab, with HSE06 for the band edges that are marked so", "program": "dft", "known_error": "Magnets with a gap are untested, and on ten faces of other crystals ionisation energies were on average 0.8 eV too low in r²SCAN and 0.4 eV off in HSE06, and up to 1.7 and 1.1 too low. No slab in those tests had a U."}, "notes": ["The slab was started in the crystal's magnetic order, and no other was tried at the face.", "The band edges are the crystal's own, and leave out the face's states in the gap.", "The moments are sizes, for each element's outermost atoms, however deep those lie. Each is within a sphere whose radius is about 0.4 of its atom's shortest bond, so a change in that bond at the face changes the value by that alone.", "The cut isn't flat, but goes round some atoms.", "The cut breaks 6.5 Mo–O (1.99 to 2.05 Å) and 3.2 Sr–O (2.71 Å) bonds per nm², for the two new faces together.", "In the slab's middle, the orbitals that have a U started from the crystal's own filling. Near its faces they went on from a thinner slab's, which had started from that too. The free atoms were slightly shaken. The outer ions' other fillings weren't searched, and one may lie lower.", "The slab is bare and stoichiometric. A learned potential (PET-OMat) chose its cut and starting positions, from which r²SCAN+U relaxed it, with its middle held. A reconstruction may have been missed.", "The remaining notes are on the crystal's structure and ground state.", "The gap in r²SCAN+U may be too narrow, but a U on Mo or W can also open a gap in a crystal that is really a metal.", "r²SCAN+U can choose the wrong magnetic order, or give one to a crystal that really has none.", "A U can give moments to a compound with one d electron that really has none, as it does the metal SrVO₃, and VO₂, whose ions really pair."], "caution": "Some of these results are doubtful; see the notes after them.", "values": {"surface_energy_J_per_m2": 0.82, "ionisation_energy_eV": 8.1, "electron_affinity_eV": 5.4, "ionisation_energy_hse06_eV": 8.29, "electron_affinity_hse06_eV": 5.07, "gap_at_face_eV": 2.32, "empty_surface_states_below_conduction_bottom_eV": 0.38, "tensile_surface_stress_averaged_over_directions_N_per_m": 0.0, "outer_atoms_move_out_from_slab_middle_A": {"O": 0.21}, "moment_within_spheres_of_topmost_atoms_μB": {"Mo": 0.41}, "their_moment_within_spheres_in_the_crystal_μB": {"Mo": 0.44}}, "structure": {"cell": {"a": 7.956, "b": 7.76, "c": 12.309, "beta": 129.27}, "sites": [["Sr", "2a", 0, 0, 0], ["Mo", "4e", 0.3909, 0.2187, 0.8373], ["P", "4e", 0.038, 0.615, 0.2138], ["P", "4e", 0.3456, 0.0981, 0.5638], ["O", "4e", 0.0823, 0.1506, 0.2284], ["O", "4e", 0.0988, 0.7308, 0.6743], ["O", "4e", 0.1372, 0.0048, 0.4312], ["O", "4e", 0.2206, 0.0124, 0.8118], ["O", "4e", 0.2773, 0.2046, 0.6349], ["O", "4e", 0.369, 0.6214, 0.585], ["O", "4e", 0.4289, 0.2202, 0.5106], ["O", "4e", 0.4953, 0.0406, 0.3385]], "relaxed_in": "r²SCAN+U (U = 2.7 eV on Mo)", "starting_structure": "a calculated one from the Materials Project", "slab": {"atoms": 138, "thickness_A": 28.6, "surface_cell": {"a": 7.76, "b": 7.96, "gamma": 90.0}}}, "ground_state": {"method": "r²SCAN+U", "program": "dft", "energy_above_hull_meV_per_atom": 0, "magnetic_order": "antiferromagnetic"}, "notes_on_the_results": {"notes": ["Those differ slightly, which adds to the error of any difference between the runs, and can by itself fail a check.", "In HSE06 the crystal and the slab may have their open shells in different states, so its band edges are less sure."]}, "run_times": {"this_property": ["The learned potential PET-OMat, first guess at the structure, which DFT may not use (46 atoms): 13 s on 4 vCPUs (AMD EPYC).", "The learned potential PET-OMat, screening and relaxations of candidate slabs, 6 runs: from 8 s (at most 96 atoms) to 21 min (at most 200 atoms, 8 faces) on 16 vCPUs (AMD EPYC), summing to 46 min.", "r²SCAN+U relaxation in a fixed cell, 6 runs (spin-polarised): from 71 s (46 atoms, 24 k-points, 7 steps) to 9.6 min (138 atoms, 9 k-points, cell with vacuum, 9 steps) on 16 vCPUs (AMD EPYC), summing to 26 min.", "r²SCAN+U single point, 11 runs (spin-polarised): from 29 s (46 atoms, 3×3×3 k-mesh) to 7.7 min (46 atoms, 378 k-points) on 16 vCPUs (AMD EPYC), summing to 20 min.", "r²SCAN+U single point (138 atoms, 42 k-points, spin-polarised, cell with vacuum): 26 min on 32 vCPUs (AMD EPYC).", "r²SCAN+U single point with band energies, 3 runs (spin-polarised): from 25 s (46 atoms, 18 k-points, bands at 1 k-point) to 8.7 min (138 atoms, 9 k-points, bands at 20 k-points, cell with vacuum) on 16 vCPUs, summing to 15 min.", "HSE06 single point with band energies (46 atoms, 18 k-points, bands at 3 k-points, spin-polarised): 1.9 min on 32 vCPUs (AMD EPYC).", "HSE06 single point, 2 runs (92 atoms, spin-polarised, cell with vacuum): 19 min (2 k-points) and 69 min (4 k-points) on 32 vCPUs (AMD EPYC).", "r²SCAN+U single point, 2 runs (spin-polarised, cell with vacuum): 28 min (138 atoms, 9 k-points) and 54 min (230 atoms, 4 k-points) on 32 vCPUs.", "r²SCAN+U single point, out of memory (230 atoms, 25 k-points, spin-polarised, cell with vacuum): 43 s on 32 vCPUs (Intel Xeon).", "Together these used 134 vCPU-hours.", "These runs were for 4 cuts of its faces together."]}}